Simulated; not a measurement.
{"formula": "Sr2YCo2GaO7", "space_group": "Ima2", "property": "electric field gradients and quadrupole couplings", "method": {"name": "r²SCAN+U (U = 2.3 eV on Co)", "program": "dft", "known_error": "In our tests on 74 crystals, none a known magnet or with a U, 83 quadrupole couplings lay typically 10% from the measured ones, but small ones can be far off, and in four salts with nearly degenerate d orbitals Fe's Mössbauer splittings were mostly 1.6 to 3 times too large."}, "notes": ["The gradients are for atoms at rest. Vzz is the tensor's principal value of largest size. A coupling is the size of eQVzz/h, for the isotope's tabulated quadrupole moment Q (Stone, IAEA, INDC(NDS)-0833, 2021). A site's number counts its element's sites in the structure's order.", "The gradients are those of the magnetic state, whose order, uneven filling of the orbitals or slight distortion can give a site a gradient or an asymmetry that the structure's symmetry forbids. Where it makes a site's atoms differ, the largest is given. An NQR line leaves out the hyperfine field of that order, which would split it.", "The remaining notes are on the crystal's structure and ground state.", "In our tests on oxides, the gap in r²SCAN with a U missed measured ones by 0.5 eV on average, and was about as often too wide as too narrow.", "r²SCAN+U can choose the wrong magnetic order, or give one to a crystal that really has none."], "caution": "Some of these results are doubtful; see the notes after them.", "values": {"sites": {"Sr": {"Vzz_1e21_V_per_m2": -3.71, "asymmetry": 0.98, "isotope": "87Sr", "quadrupole_coupling_size_MHz": 27.3, "highest_NQR_line_MHz": 4.18}, "Y": {"Vzz_1e21_V_per_m2": -3.94, "asymmetry": 0.27}, "Co": {"Vzz_1e21_V_per_m2": 7.21, "asymmetry": 0.97, "isotope": "59Co", "quadrupole_coupling_size_MHz": 73.2, "highest_NQR_line_MHz": 14.1}, "Ga": {"Vzz_1e21_V_per_m2": -8.15, "asymmetry": 0.14, "Vzz_axis": "along a", "isotope": "69Ga", "quadrupole_coupling_size_MHz": 33.7, "highest_NQR_line_MHz": 16.9}, "O1": {"Vzz_1e21_V_per_m2": 7.33, "asymmetry": 0.71, "isotope": "17O", "quadrupole_coupling_size_MHz": 4.54, "highest_NQR_line_MHz": 1.26}, "O2": {"Vzz_1e21_V_per_m2": 4.5, "asymmetry": 0.34, "isotope": "17O", "quadrupole_coupling_size_MHz": 2.79, "highest_NQR_line_MHz": 0.819}, "O3": {"Vzz_1e21_V_per_m2": 4.44, "asymmetry": 0.4, "isotope": "17O", "quadrupole_coupling_size_MHz": 2.75, "highest_NQR_line_MHz": 0.8}, "O4": {"Vzz_1e21_V_per_m2": 7.6, "asymmetry": 0.19, "isotope": "17O", "quadrupole_coupling_size_MHz": 4.7, "highest_NQR_line_MHz": 1.4}}}, "structure": {"cell": {"a": 22.26, "b": 5.66, "c": 5.504}, "sites": [["Sr", "8c", 0.1513, 0.0262, 0], ["Y", "4a", 0, 0, 0.0134], ["Co", "8c", 0.0794, 0.5063, 0.0115], ["Ga", "4b", 0.25, 0.5743, 0.9738], ["O", "4b", 0.25, 0.6326, 0.6359], ["O", "8c", 0.0643, 0.2225, 0.2409], ["O", "8c", 0.0668, 0.7205, 0.2929], ["O", "8c", 0.1765, 0.0533, 0.5401]], "relaxed_in": "r²SCAN+U (U = 2.3 eV on Co)", "starting_structure": "a calculated one from the Materials Project"}, "ground_state": {"method": "r²SCAN+U", "program": "dft", "energy_above_hull_meV_per_atom": 27, "magnetic_order": "antiferromagnetic"}, "notes_on_the_results": {"notes": ["By Löwdin's projections, Ga's p orbital along the axis of Vzz holds 0.48 electrons, and the two across it 0.43 each on average. These counts move charge from anions to cations, so they compare only between sites with like neighbours, and to about 0.03 electron. In our tests an imbalance of under 0.2 electron followed the gradient poorly.", "Where the asymmetry is near 1, Vzz's sign and axis say little.", "The remaining notes are on the crystal's structure and ground state.", "The crystal's relaxation began in space group P1 with 26 atoms in the primitive cell, and ended within 0.03 Å of the higher symmetry of space group Ima2.", "The electrons with a U may settle in several states, and this is the lowest that a search found in this cell."]}, "run_times": {"this_property": ["r²SCAN+U single point with electric field gradients (52 atoms, 60 k-points, spin-polarised): 5.5 min on 16 vCPUs (AMD EPYC).", "r²SCAN+U single point (52 atoms, 60 k-points, spin-polarised): 9.4 min on 16 vCPUs (AMD EPYC).", "Together these used 4.0 vCPU-hours."]}}